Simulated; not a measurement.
{"formula": "Hf2TiS6", "space_group": "C2/m", "property": "self-trapping of a carrier as a small polaron", "of": {"carrier": "hole"}, "method": {"name": "r²SCAN+rVV10 supercell at one k-point, searched from several distortions in PBEsol, with the carrier's self-interaction avoided by taking its energy from an orbital of the distorted, neutral cell and its forces from a run with a twentieth of it, and corrected for the cell's size", "program": "VASP 6.6.1, with our DFT code for the permittivities, and pydefect 0.10.1 for the correction", "known_error": "In 34 cases in oxides and halides, of which only three were free holes, it agreed with measurement on whether a carrier traps itself."}, "notes": ["A starting distortion around a single atom was calculated for S, and for no other element.", "Only a few of the crystal's bonds and sites were distorted, so a trap elsewhere isn't ruled out.", "The values leave out spin–orbit coupling."], "caution": "The crystal's structure or ground state is in some doubt; see the notes after the results.", "values": {"trapping_energy_eV": 0.0}, "structure": {"cell": {"a": 13.21, "b": 3.564, "c": 8.495, "beta": 105.65}, "sites": [["Hf", "4i", 0.3342, 0, 0.6719], ["Ti", "2a", 0, 0, 0], ["S", "4i", 0.0262, 0, 0.2949], ["S", "4i", 0.306, 0, 0.3623], ["S", "4i", 0.3689, 0, 0.9778]], "relaxed_in": "r²SCAN+rVV10", "starting_structure": "a calculated one from the Alexandria database"}, "ground_state": {"method": "r²SCAN+rVV10", "program": "our DFT code", "energy_above_hull_meV_per_atom": 14, "magnetic_order": "none"}, "notes_on_the_results": {"notes": ["The supercell has 54 atoms, and its images lie 10.7 Å apart. In that cell, at one mean-value k-point, away from Γ, VASP relaxed five starting distortions with PBEsol, and then with r²SCAN+rVV10 the lowest that stayed localised and the likeliest that didn't. In r²SCAN+rVV10, at that k-point, the undistorted cell's highest filled orbital is 89% on S and 7% on Hf, counting only what lies within spheres about the atoms.", "No self-trapped hole was found. Held on a pair of S that were 3.39 Å apart, it costs 0.34 eV more than a free hole at the valence-band top, and is on the verge of spreading out. So the trapping energy is given as 0. A large polaron, wider than the cell, isn't ruled out.", "The remaining notes are on the crystal's structure and ground state.", "At its size, the gap in r²SCAN+rVV10 is typically 20 to 40% too narrow, by our tests, and can be under half the real one."]}, "run_times": {"this_property": ["Our DFT code, r²SCAN single point, 2 runs (9 atoms): 7 s (60 k-points) and 16 s (225 k-points) on 4 vCPUs (AMD EPYC).", "Our DFT code, r²SCAN single point with band energies (9 atoms, 120 k-points, bands at 206 k-points): 10 s on 16 vCPUs (AMD EPYC).", "Our DFT code, r²SCAN single point with band energies (9 atoms, 120 k-points, bands at 52 k-points): 15 s on 4 vCPUs (AMD EPYC).", "Our DFT code, r²SCAN DFPT Γ-point phonons, permittivity and Born charges with their ground state (9 atoms, 225 k-points, further k-points of its own for the field's response): 67 s on 16 vCPUs (AMD EPYC).", "Our DFT code, r²SCAN DFPT Γ-point phonons with their ground state (9 atoms, 960 k-points): 1.7 min on 16 vCPUs (AMD EPYC).", "pydefect, finite-size charge corrections, 4 runs: 3 to 7 s each on 4 vCPUs (Intel Xeon), summing to 19 s."]}}